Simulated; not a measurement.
{"formula": "CaMnFeC2", "space_group": "I-4m2", "property": "magnetic ground state among collinear orders", "method": {"name": "r²SCAN", "program": "dft", "known_error": "On metals of V to Ni other than oxides and halides in our tests, it told rightly whether a magnet has a net moment or is an antiferromagnet in 82 of 96, made strong magnets' net moments 14% too large on average, and gave moments to 13 of 22 that have no magnetic order. Its competing phases and elements may have used any of our builds. Put on one zero, their energies agreed within 0.13 meV per atom in nine of ten, but about one magnetic run in fifty ended in another state."}, "notes": ["The moments are spins alone, and a site's is that within a sphere whose radius is about 0.4 of its atom's shortest bond.", "Moments that are too large can reverse the polarisation's sign, as they do in iron.", "r²SCAN puts the magnetic metals Cr, Fe and Co too low in energy beside many of their compounds, so one that has been made can seem unstable, most of all where that element is among its competing phases.", "In our tests r²SCAN made most magnetic metals' net moments too large, a few by over half. A weak moment can be several times too large, and even a large one may not be real."], "caution": "Some of these results are doubtful; see the notes after them.", "structure": {"cell": {"a": 3.422, "c": 10.264}, "sites": [["Ca", "2a", 0, 0, 0], ["Mn", "2c", 0, 0.5, 0.25], ["Fe", "2d", 0, 0.5, 0.75], ["C", "4e", 0, 0, 0.3402]], "relaxed_in": "r²SCAN", "starting_structure": "a calculated one from the Alexandria database"}, "values": {"magnetic_order": "ferromagnetic", "kind_of_order_is_decided_in_this_method": false, "net_moment_μB_per_formula_unit": 2.72, "magnetisation_T": 0.53, "site_moments_μB": {"Mn": 1.82, "Fe": 0.81, "C": -0.11}, "spin_polarisation_at_fermi_level_percent": -45, "list_of_orders": [{"order": "parallel spins", "energy_meV_per_magnetic_atom": 0}, {"order": "spins opposed in none of the Fe–Mn pairs at 2.41 Å, none of the Fe–Fe pairs at 3.41 Å and all of the Fe–Mn pairs at 5.15 Å (1.0 μB on Fe)", "energy_meV_per_magnetic_atom": 0.0}, {"order": "spins opposed in 1/4 of the Fe–Mn pairs at 2.41 Å, half of the Fe–Fe pairs at 3.41 Å and none of the Fe–Mn pairs at 5.15 Å (1.2 μB on Fe)", "energy_meV_per_magnetic_atom": 79}]}, "ground_state": {"method": "r²SCAN", "program": "dft", "energy_above_hull_meV_per_atom": 148}, "notes_on_the_results": {"notes": ["By their coarse meshes of k-points, the list's energies can be several meV off.", "The polarisation is averaged over about 0.1 eV, and is negative since it favours the minority spin.", "The magnetic order is undecided, since the lowest states are too close to rank with confidence. One of them has a net moment of 1.1 μB per formula unit, and the values are for another.", "This is the lowest state found from 16 collinear starts. The list's distances and energies, per Mn or Fe atom, are from rougher runs with fewer k-points, on the structure relaxed from parallel spins. With the two compared states relaxed and with the full k-points, the best other state, with Fe opposed to Mn, lies 0.3 meV per Mn or Fe atom higher. The list leaves out further states, from +102 up.", "The best other state has relaxed into a structure that differs from the ground state's by a strain of up to 3.6% and shifts of up to 0.10 Å. A start with parallel spins that is relaxed from there reaches no clearly lower form."]}}